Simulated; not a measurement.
{"formula": "Sc3Ru2In3", "space_group": "P-62m", "property": "optical response and colour of a metal", "method": {"name": "r²SCAN", "program": "dft", "known_error": "In our tests on 21 metals, its reflectance near 633 nm missed the measured one by 4 percentage points in the median, but by 19 to 28 in copper, TiN and AuAl₂, and in an earlier test by 38 in VN."}, "notes": ["The spectrum is that of independent particles, without local fields or spin–orbit coupling. The free electrons' damping isn't calculated, but taken as 0.1 eV. The transitions between bands are smeared by 0.1 eV, and their lifetimes, which would smooth peaks and dips, are left out.", "A reflectance is a flat surface's at normal incidence, and the colour is that of its mirror reflection in daylight. They and ε are means over polarisations. The film is free-standing and has that mean ε, and the sunlight is AM1.5G. The sphere is far smaller than the wavelength, and a value for a range is a mean over photon energy.", "The lowest plasmon is taken as the first energy at which ε₁ rises through zero with an ε₂ under 2, or under 5 if that zero is sharp. The strongest peak of energy loss can lie far higher. Over 8 eV ε₁ often grazes zero, so the plasmon can be many eV wide, and another zero could have counted. Its energy hasn't been tested against measurement."], "structure": {"cell": {"a": 7.422, "c": 3.303}, "sites": [["Sc", "3f", 0.4197, 0, 0], ["Ru", "2d", "1/3", "2/3", 0.5], ["In", "3g", 0.7604, 0, 0.5]], "relaxed_in": "r²SCAN", "starting_structure": "a calculated one from the Alexandria database"}, "values": {"unscreened_plasma_energy_of_free_electrons_eV": 3.92, "polarisation_of_plasmon_and_onset": "none, as they are those of the mean ε", "lowest_plasmon_eV": 12.46, "interband_onset_eV": null, "reflectance_percent": {"450 nm": 49, "550 nm": 52, "633 nm": 59, "650 nm": 60}, "permittivity_at_633_nm": {"ε1": -5.8, "ε2": 16}, "interband_ε2": {"0.5 eV": 116, "0.75 eV": 75, "1 eV": 45, "1.25 eV": 26, "1.5 eV": 21, "2 eV": 15, "3 eV": 15, "5 eV": 8.1}, "plasmonic_quality_−ε1/ε2_at_633_nm": 0.37, "colour_CIELAB": {"L*": 78, "a*": 4, "b*": 3, "C*": 5}, "sunlight_absorbed_by_an_opaque_piece_percent": 36, "daylight_through_a_10_nm_film_percent": 29, "width_of_hyperbolic_range_eV": 0.0, "absorption_of_a_small_sphere_in_water_um2_per_um3": {"400 to 700 nm": 17, "700 to 1350 nm": 4.8}, "mean_interband_ε2_from_800_to_2500_nm": 52}, "ground_state": {"method": "r²SCAN", "program": "dft", "energy_above_hull_meV_per_atom": 74, "magnetic_order": "none"}, "notes_on_the_results": {"notes": ["With the transitions between bands, the lowest plasmon lies at 12.46 eV, where the mean ε₁ rises through zero and ε₂, with the free electrons' part, is 0.78.", "The mean ε₂ of the transitions between bands is already over 1 at 0.3 eV, the lowest energy that is looked at, so no onset is given. A clear window, in which it stays under 1 just above the plasmon, is looked for only where the plasmon lies under 5 eV.", "At 633 nm, depending on the polarisation, it reflects 61% across c and 55% along c, a contrast of 5 points by the unrounded values.", "The absorption of a small sphere of it in water has no strong, clear peak between 0.5 and 5 eV, but rises to 66 μm² per μm³ by 5 eV. The sphere's plasmon needs ε₁ near −3.5 and a small ε₂.", "From 2.74 eV to 2.87 eV, ε₁ is negative for one polarisation and positive for another. But to count as hyperbolic it has to be larger in size than ε₂ in both, and no such range is 0.05 eV wide. Within that stretch it comes nearest at 2.80 eV, where ε is 0.32 + 14i across c and −2.3 + 16i along c."]}, "run_times": {"this_property": ["r²SCAN single point with independent-particle optics (8 atoms, 468 k-points, 125 bands, k·p interpolation between the k-points): 74 s on 4 vCPUs (AMD EPYC)."]}}